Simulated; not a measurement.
{"formula": "SrCl2", "space_group": "Fm-3m", "property": "the electronic and static permittivities, Born charges and optical vibrations at Γ", "method": {"name": "the dielectric response, starting from the crystal as relaxed in LDA", "program": "our DFT code", "run_in": "LDA", "as_run": ["Our DFT code calculated the response to a field and the vibrations at Γ by perturbation theory in LDA, for the relaxed crystal."], "by_quantity": ["birefringence: LDA, of the electrons alone, at long wavelengths; in size", "refractive index: LDA, of the electrons alone, at long wavelengths"], "in_general": "Perturbation theory gives the electronic permittivity and, except in most magnets, the Born charges. Where it can't take the ground state's functional, another stands in. Harmonic vibrations give the ions' part. Against measurements, r²SCAN's electronic permittivity was typically 5% off (HSE06's 2%), at worst 31% high or 66% low, and the top frequency 3%. Across 120 crystals, r²SCAN's static permittivity was typically 4% off below 20, and 21% above. Our DFT code gives the electrons' response and force constants. A repeat uses VASP. Our own scripts take slopes where runs give only forces or Berry phases, impose symmetry and sum rules, find the modes, and apply Gonze and Lee's formulas."}, "notes": ["Our DFT code calculated the response to a field and the vibrations at Γ by perturbation theory in LDA, for the relaxed crystal."], "values": {"electronic_permittivity": 3.13, "static_permittivity": 7.2, "refractive_index": 1.769, "birefringence": 0, "lowest_optical_vibration_at_Γ_in_cm⁻¹": 155, "highest_vibration_at_Γ_without_the_longitudinal_shift_in_cm⁻¹": 191, "highest_vibration_at_Γ_with_the_longitudinal_shift_in_cm⁻¹": 236}, "structure": {"cell": {"a": 6.801}, "sites": [["Sr", "4a", 0, 0, 0], ["Cl", "8c", 0.25, 0.25, 0.25]], "relaxed_in": "LDA", "starting_structure": "a measured one from the Crystallography Open Database"}, "notes_on_the_results": {"notes": ["Electronic permittivity ε∞, with the ions held: 3.13. Well below the gap and above the vibrations, the mean gives a refractive index of 1.769.", "Born charges in e, as means over directions: Sr +2.49, Cl −1.24.", "Static permittivity, with the ions free and the cell held: 7.24. The ions' part comes from the vibration at 155 cm⁻¹, whose kinetic energy is 55% Cl and 45% Sr.", "Optical vibrations at Γ, without the longitudinal shift, in cm⁻¹: 155* (×3), 191 (×3). Those marked * are infrared-active. The lowest one's kinetic energy is 55% Cl and 45% Sr, and the highest one's 100% Cl. With the field that a long polar wave brings, the highest frequency in any direction is 236 cm⁻¹, and that vibration's kinetic energy is 55% Cl and 45% Sr."]}, "run_times": {"this_calculation": ["Our DFT code, LDA DFPT Γ-point phonons, permittivity and Born charges with their ground state (3 atoms, 5×5×5 k-mesh, 6×6×6 k-mesh for the field's response in a reduced basis): 7 s on 4 vCPUs (AMD EPYC)."]}}